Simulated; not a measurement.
{"formula": "KPbLaBr6", "space_group": "P-31c", "property": "refractive index and optical absorption", "method": {"name": "r²SCAN+rVV10 by independent particles, moved to HSE06's gap, without excitons, local fields, phonons or spin–orbit coupling", "program": "dft", "known_error": "In our tests on 54 crystals with direct gaps over 1.2 eV, it missed the refractive index measured below the gap by 3% on average, while Abbe numbers were about a quarter too high, and absorption near the edge was often only half the measured."}, "notes": ["If p, d or f levels of Pb form a band edge, spin–orbit coupling mixes them, which can brighten a weak or forbidden transition, though not one that parity forbids. r²SCAN+rVV10 misplaces the f levels of La, so the transitions from or to them are unreliable.", "The onsets share the error of HSE06's gap. In our tests on ten halides of Tl or Pb, HSE06 without spin–orbit coupling missed the measured gap by 0.3 eV on average, either way.", "In our tests on five halides of Tl or Pb, HSE06's gap with the coupling was 0.4 to 1.0 eV narrower than the measured one.", "Coordinates of k are in the reciprocal axes of the conventional cell.", "The remaining notes are on the crystal's structure and ground state.", "Without spin–orbit coupling, the gap in r²SCAN+rVV10 of a halide of Tl or Pb is typically about 10% too narrow.", "With spin–orbit coupling a gap in r²SCAN+rVV10 is usually too narrow, so it needn't be nearer the real one than the gap without."], "caution": "Some of these results are doubtful; see the notes after them.", "structure": {"cell": {"a": 7.709, "c": 13.416}, "sites": [["K", "2b", 0, 0, 0], ["Pb", "2c", "1/3", "2/3", 0.25], ["La", "2d", "2/3", "1/3", 0.25], ["Br", "12i", 0.0075, 0.364, 0.6257]], "relaxed_in": "r²SCAN+rVV10", "starting_structure": "a calculated one from the Alexandria database"}, "values": {"refractive_index_at_long_wavelengths": 1.83, "electronic_permittivity": 3.35, "refractive_index_at_589_nm": 1.88, "refractive_index_at_589_nm_by_polarisation": {"across c": 1.89, "along c": 1.84}, "birefringence_at_long_wavelengths": 0.041, "birefringence_at_589_nm": 0.047, "abbe_number": 26, "onset_of_direct_absorption_at_1_per_μm_eV": 5.2, "onset_above_band_gap_eV": 0.05, "onset_of_direct_absorption_at_10_per_μm_eV": 5.75, "direct_absorption_at_589_nm_per_μm": 0, "efficiency_of_an_ideal_solar_cell_0.5_μm_thick_by_direct_absorption_percent": 0.0}, "ground_state": {"method": "r²SCAN+rVV10", "program": "dft", "energy_above_hull_meV_per_atom": 67, "magnetic_order": "none"}, "notes_on_the_results": {"notes": ["Every transition is moved up by 1.08 eV, which makes the least direct gap 5.19 eV, as in HSE06. The band gap in HSE06 is 5.14 eV, and without phonons nothing is absorbed between the two.", "The transition across r²SCAN+rVV10's least direct gap, at a point near k = (0.39, −0.19, 0.05), is weak: its Kane energy 2|p|²/m is 0.02 eV, as a mean over polarisations (0.02 across c and 0.01 along c). That is summed over the 2 transitions within about 0.03 eV of the lowest. The first transition at that point whose mean Kane energy is 1 eV or more lies 0.60 eV higher.", "Up to 12 eV, the mean ε₂, smoothed by 0.1 eV, has peaks of 0.46 at 5.3 eV, 7.1 at 5.9 eV, 7.9 at 6.9 eV and 5.1 at 8.8 eV.", "Spin–orbit coupling, which is left out, narrows the least direct gap by 0.92 eV, and may move the onsets by as much."]}, "run_times": {"this_property": ["HSE06 single point with band energies (18 atoms, 12 k-points, bands at 4 k-points): 29 s on 16 vCPUs (AMD EPYC).", "r²SCAN+rVV10 single point with independent-particle optics (18 atoms, 48 k-points, 216 bands, k·p interpolation between the k-points): 2.8 min on 4 vCPUs (Intel Xeon).", "r²SCAN+rVV10 single point with independent-particle optics (18 atoms, 48 k-points, 1 k-point for the optics, 77 empty bands): 82 s on 4 vCPUs (Intel Xeon).", "Together these used 24 vCPU-minutes."]}}